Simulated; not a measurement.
{"formula": "VCo5", "space_group": "Cmmm", "property": "Bader charges", "method": {"name": "r²SCAN, with Bader's analysis of the density", "program": "our DFT code", "known_error": "In our tests on over 100 crystals, our DFT code's and VASP's mean charges of an element differed by 0.01 e in the median, and by about 0.3 e at most, in perchlorates, where our DFT code's match a calculation with all the electrons."}, "notes": ["Sites are numbered by element in the order of the structure's list, and are given only where an element's atoms differ by 0.05 e or more.", "A Bader charge is not an oxidation state: in a salt it's usually smaller, and in an alloy it also counts how the atoms share the space.", "Our own script averages the atoms' charges, and gives any maximum of the density on a bond between two like atoms of a non-metal or metalloid to those atoms.", "Electrons between the atoms, as in an electride, count as an atom's unless the density has a maximum there.", "The remaining notes are on the crystal's structure and ground state.", "r²SCAN puts the magnetic metals Cr, Fe and Co too low in energy beside many of their compounds, so one that has been made can seem unstable, most of all where that element is among its competing phases.", "r²SCAN can give a metal moments that are too large, or that the real one lacks, and can choose the wrong order."], "values": {"mean_charges_e": {"V": 1.05, "Co": -0.21}, "charges_of_unlike_sites_e": {"Co1": -0.39, "Co2": -0.14, "Co3": -0.19}, "mean_basin_volumes_Å3": {"V": 9.3, "Co": 11.4}}, "structure": {"cell": {"a": 3.508, "b": 10.745, "c": 3.515}, "sites": [["V", "2a", 0, 0, 0], ["Co", "2c", 0.5, 0, 0.5], ["Co", "4i", 0, 0.3319, 0], ["Co", "4j", 0, 0.1697, 0.5]], "relaxed_in": "r²SCAN", "starting_structure": "a calculated one from the Alexandria database"}, "ground_state": {"method": "r²SCAN", "program": "our DFT code", "energy_above_hull_meV_per_atom": 55, "magnetic_order": "ferrimagnetic"}, "run_times": {"this_property": ["Our DFT code, r²SCAN single point with Bader charges (6 atoms, 1,344 k-points, spin-polarised): 2.0 min on 4 vCPUs (AMD EPYC)."]}}